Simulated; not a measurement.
{"formula": "TbMn4Al8", "space_group": "I4/mmm", "property": "surface energy and work function", "of": {"face": "(1 0 1)", "terminations": ["Al, with Al at 0.28 Å and Mn2Al2 at 0.98 Å beneath it as cut", "TbMn2Al2, with Al at 1.23 Å beneath it as cut"]}, "method": {"name": "r²SCAN on a slab", "program": "our DFT code", "known_error": "In our r²SCAN tests on four faces of Fe and Ni, work functions were 0.25 to 1.0 eV too low, and Fe's mean surface energy matched measurement; other magnets' are untested."}, "notes": ["The slab was started in the crystal's magnetic order, and no other was tried at the face.", "The surface stress is rough: in our test on one face of a metal, it went from 0.8 to 1.9 N/m with the mesh and the thickness.", "The moments are sizes, for each element's outermost atoms, however deep those lie. Each is within a sphere whose radius is about 0.4 of its atom's shortest bond, so a change in that bond at the face changes the value by that alone.", "The cut breaks 21.9 Al–Al (2.76 to 3.23 Å), 17.5 Mn–Al (2.57 to 2.69 Å), 11.0 Tb–Al (3.05 to 3.22 Å), 4.4 Mn–Mn (2.54 Å) and 4.4 Tb–Mn (3.39 Å) bonds per nm², for the two new faces together.", "The slab's two sides differ, so its energy and stress are their means, and any pair of numbers is in the order of the terminations.", "The slab is bare and stoichiometric. A learned potential (PET-OMat) chose its cut and starting positions, from which r²SCAN relaxed it, with its middle held. A reconstruction may have been missed, and no other thickness was tried.", "The remaining notes are on the crystal's structure and ground state.", "Tb is calculated as trivalent, with its 4f electrons held in the core, so their moment and levels are left out. Its PAW file is pslibrary's, regenerated with an added f projector that was set by agreement with VASP.", "A non-collinear magnetic order, of which none was calculated, may be lower.", "r²SCAN can give a metal moments that are too large, or that the real one lacks, and can choose the wrong order."], "caution": "The crystal's structure or ground state is in some doubt; see the notes after the results.", "values": {"mean_surface_energy_J_per_m2": 1.64, "work_function_eV": [4.42, 3.82], "mean_tensile_surface_stress_averaged_over_directions_N_per_m": 0.1, "outer_atoms_move_out_from_slab_middle_A": [{"Al": -0.09}, {"Mn": 0.14, "Al": -0.05, "Tb": -0.07}], "moment_within_spheres_of_topmost_atoms_μB": [{"Mn": 3.19}, {"Mn": 3.96}], "their_moment_within_spheres_in_the_crystal_μB": [{"Mn": 2.75}, {"Mn": 2.75}]}, "structure": {"cell": {"a": 8.897, "c": 5.088}, "sites": [["Tb", "2a", 0, 0, 0], ["Mn", "8f", 0.25, 0.25, 0.25], ["Al", "8i", 0.3423, 0, 0], ["Al", "8j", 0.2787, 0.5, 0]], "relaxed_in": "r²SCAN", "starting_structure": "a calculated one from the Materials Project", "slab": {"atoms": 78, "thickness_A": 13.3, "surface_cell": {"a": 8.9, "b": 10.25, "gamma": 90.0}}}, "ground_state": {"method": "r²SCAN", "program": "our DFT code", "energy_above_hull_meV_per_atom": 0, "magnetic_order_without_4f_moments": "antiferromagnetic"}, "notes_on_the_results": {"notes": ["Another cut of this face gives 1.62 J/m², as the mean of its two sides.", "The remaining notes are on the crystal's structure and ground state.", "Against the structure on which the magnetic orders were first compared, the lowest one's relaxation strains the crystal by up to 2.2% and shifts atoms by up to 0.04 Å."]}, "run_times": {"this_property": ["The learned potential PET-OMat, first guess at the structure, which DFT may not use (26 atoms): 10 s on 4 vCPUs (AMD EPYC).", "The learned potential PET-OMat, screening and relaxations of candidate slabs, 4 runs: from 52 s (at most 96 atoms, 1 face) to 3.1 min (at most 191 atoms, 6 faces) on 16 vCPUs (AMD EPYC), summing to 6.2 min.", "Our DFT code, r²SCAN relaxation in a fixed cell, 5 runs (spin-polarised, cell with vacuum, 5 steps): from 1.9 min (52 atoms, 24 k-points) to 6.2 min (78 atoms, 20 k-points) on 16 vCPUs (AMD EPYC), summing to 17 min.", "Our DFT code, r²SCAN single point, 8 runs (spin-polarised): from 58 s (26 atoms, 616 k-points) to 9.2 min (78 atoms, 42 k-points, cell with vacuum) on 16 vCPUs (AMD EPYC), summing to 26 min.", "Together these used 13 vCPU-hours.", "These runs were for 5 cuts of its faces together."]}}